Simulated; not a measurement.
{"formula": "UPdAs2", "space_group": "P4/nmm", "property": "phonon-limited electrical resistivity", "method": {"name": "Harmonic phonons and their coupling to each spin's electrons by linear response in PBEsol, without spin–orbit coupling, and then the Boltzmann equation with the spins held in the ground state's order, whose result our own script scales to the converged plasma energies", "program": "dft", "known_error": "It leaves out magnons and disorder of the spins, and in our tests it gave 0.24 to 0.79 times the measured resistivities of seven magnets that are ordered at 300 K, and Fe's current a polarisation of 21%, against 77% measured in a film (arXiv:2412.20531), but no crystal in those tests has f electrons among its bands."}, "notes": ["The mesh of phonons stands for a supercell 11 Å wide.", "The resistivity that is given without an axis is the inverse of the conductivity's mean over directions, any mean free path is a mean too, and each plasma energy a root mean square.", "Magnons and disorder of the spins are left out. They add to the resistivity and mix the two spins' currents, the more so the nearer the ordering temperature is, which isn't calculated here. PBEsol treats the f electrons of U as ordinary band electrons, which is wrong where they are nearly localised. Spin–orbit coupling, which mixes the spins, is left out too, and may matter with U.", "A magnet's phonons are interpolated plainly, with no correction from the mesh for the Fermi surface, which can put λ a fifth or more off.", "These numbers are for spins that are held in order, which can itself make directions differ. If the real crystal orders only below 300 K, or not at all, then at 300 K its current isn't polarised, and any disordered moments may scatter more than the phonons do.", "It's in PBEsol since we don't run r²SCAN's linear response on magnets.", "The remaining notes are on the crystal's structure and ground state.", "A partly filled 5f shell has several states in r²SCAN, and a calculation can end in one that is up to 0.1 eV per atom above the lowest, with another gap and another ranking of the magnetic orders. In our tests, r²SCAN's volumes for metals with moments on uranium ran from 4% too small to 7% too large.", "DFT can miss strong correlation in the 5f bands of uranium, so the real states at the Fermi level may be quite different.", "r²SCAN can give a metal moments that are too large, or that the real one lacks, and can choose the wrong order."], "caution": "Some of these results are doubtful; see the notes after them.", "values": {"resistivity_300K_microohm_cm": 37, "resistivity_by_axis_300K_microohm_cm": {"a": 26, "c": 230}, "current_weighted_mean_free_path_300K_nm": 6.9, "currents_spin_polarisation_towards_the_majority_percent": -51, "largest_size_of_that_polarisation_along_any_direction_percent": 71, "carriers_by_spin": {"majority": {"plasma_energy_eV": 1.3, "states_at_fermi_level_per_eV_per_atom": 1.11, "electron_phonon_coupling_lambda": 0.22, "transport_electron_phonon_coupling": 0.24}, "minority": {"plasma_energy_eV": 2.5, "states_at_fermi_level_per_eV_per_atom": 0.2, "electron_phonon_coupling_lambda": 0.18, "transport_electron_phonon_coupling": 0.29}}}, "structure": {"origin_choice": 2, "cell": {"a": 4.002, "c": 9.667}, "sites": [["U", "2c", 0.25, 0.25, 0.2634], ["Pd", "2a", 0.75, 0.25, 0], ["As", "2b", 0.75, 0.25, 0.5], ["As", "2c", 0.25, 0.25, 0.819]], "relaxed_in": "r²SCAN", "starting_structure": "a calculated one from the Materials Project"}, "measured": ["The measured Néel temperature is 235 K, by neutron diffraction (Murasik et al., Journal of Physics: Condensed Matter, 1990)."], "ground_state": {"method": "r²SCAN", "program": "dft", "energy_above_hull_meV_per_atom": 0, "magnetic_order": "ferromagnetic", "kind_of_order_is_decided_in_this_method": false}, "notes_on_the_results": {"notes": ["The values aren't for the structure given, but for the one to which it relaxes again in PBEsol, where its volume is 6.3% smaller. The moments within its atoms' spheres are 41% below the ground state's, and its net moment is 1.24 μB per formula unit, against the ground state's 1.63.", "The current is shared between the spins by Ziman's formula, as if only phonons scattered, and no collision flipped a spin. Its polarisation is then −51% in the mean over directions, and runs from −58% to +71% with the direction.", "Any mean free path isn't scaled to the converged plasma energies, and its convergence wasn't checked. With an eighth of the points on the mesh for the Fermi surface, the resistivity differs by up to 10%. For any spin that carries much of the current, the full mesh's density of states is within 3% of the converged one. The phonons' own mesh wasn't refined. At q = (0, 0, 0.5), q = (0, 0.25, 0), q = (0, 0.25, 0.5), q = (0.5, 0, 0.5), q = (0.5, 0.25, 0) and q = (0.5, 0.25, 0.5) in the reciprocal axes of the cell that is given, where a distortion would double the magnetic cell, the phonons are merely interpolated, so an instability there could be missed.", "The remaining notes are on the crystal's structure and ground state.", "The ground state's moments on uranium are the spins alone, without the orbital moments that spin–orbit coupling brings. The real moments on uranium, and their order, may be quite different, and in many such metals they vanish.", "The magnetic order is undecided, since an order that lay near or below parallel spins in rougher runs has no final run on this structure.", "A distortion to a lower symmetry strains the crystal by up to 1.1%, which is averaged out in the structure that is given.", "Spin–orbit coupling takes the ground state's density of states at the Fermi level from 0.43 to 0.52 per eV per atom."]}, "run_times": {"this_property": ["PBEsol single point (16 atoms, 36 k-points, spin-polarised): 27 s on 4 vCPUs (Intel Xeon).", "PBEsol relaxation, 2 runs (16 atoms, spin-polarised): 1.8 min (120 k-points, 10 steps) and 4.8 min (300 k-points, 4 steps) on 16 vCPUs.", "PBEsol DFPT electron–phonon coupling with its ground state and Boltzmann resistivity (16 atoms, 108 k-points, 4-point q-mesh, 2,048-point fine k- and q-mesh, spin-polarised): 83 min on 60 vCPUs (Intel Xeon).", "Together these used 84 vCPU-hours."]}}